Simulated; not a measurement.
{"formula": "CrMnRuSi", "space_group": "I-4m2", "property": "electric field gradients and quadrupole couplings", "method": {"name": "r²SCAN", "program": "dft", "known_error": "In our tests on 74 crystals, none a known magnet or with a U, 83 quadrupole couplings lay typically 10% from the measured ones, but small ones can be far off, and in four salts with nearly degenerate d orbitals Fe's Mössbauer splittings were mostly 1.6 to 3 times too large."}, "notes": ["The gradients are for atoms at rest. Vzz is the tensor's principal value of largest size. A coupling is the size of eQVzz/h, for the isotope's tabulated quadrupole moment Q (Stone, IAEA, INDC(NDS)-0833, 2021).", "The gradients are those of the magnetic state, whose order, uneven filling of the orbitals or slight distortion can give a site a gradient or an asymmetry that the structure's symmetry forbids. Where it makes a site's atoms differ, the largest is given. An NQR line leaves out the hyperfine field of that order, which would split it.", "The remaining notes are on the crystal's structure and ground state.", "r²SCAN puts the magnetic metals Cr, Fe and Co too low in energy beside many of their compounds, so one that has been made can seem unstable, most of all where that element is among its competing phases.", "r²SCAN can give a metal moments that are too large, or that the real one lacks, and can choose the wrong order."], "caution": "Some of these results are doubtful; see the notes after them.", "values": {"sites": {"Cr": {"Vzz_1e21_V_per_m2": -3.91, "asymmetry": 0.0, "isotope": "53Cr", "quadrupole_coupling_size_MHz": 14.2, "highest_NQR_line_MHz": 7.09}, "Mn": {"Vzz_1e21_V_per_m2": 2.5, "asymmetry": 0.0, "Vzz_axis": "along c", "isotope": "55Mn", "quadrupole_coupling_size_MHz": 19.9, "highest_NQR_line_MHz": 5.98}, "Ru": {"Vzz_1e21_V_per_m2": -2.45, "asymmetry": 0.0, "isotope": "101Ru", "quadrupole_coupling_size_MHz": 27.2, "highest_NQR_line_MHz": 8.16}, "Si": {"Vzz_1e21_V_per_m2": -0.22, "asymmetry": 0.0}}}, "structure": {"cell": {"a": 3.719, "c": 7.516}, "sites": [["Cr", "2a", 0, 0, 0], ["Mn", "2c", 0, 0.5, 0.25], ["Ru", "2d", 0, 0.5, 0.75], ["Si", "2b", 0, 0, 0.5]], "relaxed_in": "r²SCAN", "starting_structure": "a calculated one from the Open Quantum Materials Database"}, "ground_state": {"method": "r²SCAN", "program": "dft", "energy_above_hull_meV_per_atom": 101, "magnetic_order": "ferrimagnetic"}, "notes_on_the_results": {"notes": ["By Löwdin's projections, Mn's d orbitals hold 5.65 electrons, and dxy + dx²−y² − (dxz + dyz)/2 − dz² is −0.05, with z along the axis of Vzz. These counts move charge from anions to cations, so they compare only between sites with like neighbours, and to about 0.03 electron. A positive imbalance makes Vzz more positive, but uneven p orbitals, which aren't counted, often outweigh it.", "At Cr, Ru and Si, a coarser mesh of k-points may change the gradient by up to a quarter, or by 0.04 × 10²¹ V/m² where it is small.", "The remaining notes are on the crystal's structure and ground state.", "The crystal's relaxation began in space group F-43m with 4 atoms in the primitive cell, and didn't keep that symmetry."]}, "run_times": {"this_property": ["r²SCAN single point with electric field gradients, 2 runs (4 atoms, spin-polarised): 5.7 min (7,776 k-points) and 12 min (19,440 k-points) on 4 vCPUs (Intel Xeon).", "r²SCAN single point (4 atoms, 1,944 k-points, spin-polarised): 2.2 min on 4 vCPUs (Intel Xeon).", "Together these used 78 vCPU-minutes."]}}